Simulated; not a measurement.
{"formula": "Sc3Mg3In2", "space_group": "Pmmm", "property": "Bader charges", "method": {"name": "r²SCAN, with Bader's analysis of the density", "program": "our DFT code", "known_error": "In our tests on over 100 crystals, our DFT code's and VASP's mean charges of an element differed by 0.01 e in the median, and by about 0.3 e at most, in perchlorates, where our DFT code's match a calculation with all the electrons."}, "notes": ["Sites are numbered by element in the order of the structure's list, and are given only where an element's atoms differ by 0.05 e or more.", "A Bader charge is not an oxidation state: in a salt it's usually smaller, and in an alloy it also counts how the atoms share the space.", "Our own script averages the atoms' charges, and gives any maximum of the density on a bond between two like atoms of a non-metal or metalloid to those atoms.", "Electrons between the atoms, as in an electride, count as an atom's unless the density has a maximum there."], "caution": "The crystal's structure or ground state is in some doubt; see the notes after the results.", "values": {"mean_charges_e": {"Sc": 1.12, "Mg": 0.63, "In": -2.62}, "charges_of_unlike_sites_e": {"Sc1": 1.15, "Sc2": 1.19, "Sc3": 1.02, "Mg1": 0.77, "Mg2": 0.56}, "mean_basin_volumes_Å3": {"Sc": 15.6, "Mg": 14.5, "In": 43.9}}, "structure": {"cell": {"a": 4.566, "b": 4.656, "c": 8.382}, "sites": [["Sc", "1a", 0, 0, 0], ["Sc", "1c", 0, 0, 0.5], ["Sc", "1f", 0.5, 0.5, 0], ["Mg", "1h", 0.5, 0.5, 0.5], ["Mg", "2r", 0, 0.5, 0.2544], ["In", "2s", 0.5, 0, 0.2507]], "relaxed_in": "r²SCAN", "starting_structure": "a calculated one from the Alexandria database"}, "ground_state": {"method": "r²SCAN", "program": "our DFT code", "energy_above_hull_meV_per_atom": 26, "magnetic_order": "ferromagnetic", "kind_of_order_is_decided_in_this_method": false}, "notes_on_the_results": {"notes": ["The remaining notes are on the crystal's structure and ground state.", "The magnetic order is undecided, since the lowest states are too close to rank with confidence. DFT often gives a metal weak moments that the real one lacks, so this one's may not be real."]}, "run_times": {"this_property": ["Our DFT code, r²SCAN single point with Bader charges (8 atoms, 512 k-points, spin-polarised): 39 s on 16 vCPUs (AMD EPYC)."]}}